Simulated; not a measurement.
{"formula": "Si0.733Ir0.267C", "space_group": "F-43m", "property": "random alloy", "of": {"alloy": "Si1-xIrxC", "x": 0.267}, "method": {"name": "r²SCAN on a special quasirandom cell of 60 atoms, at 0 K and without the entropy of mixing", "program": "The DFT code, and icet 4.0 for the arrangement", "known_error": "We have no test on such alloys, and in our tests on eight alloys of two metals, the mixing energy missed the measured or fitted one by 17 meV per atom on average, and by 48 in Cu–Au."}, "notes": ["The distances are means over each shared site's 4 nearest atoms."], "caution": "Some of these results are doubtful; see the notes after them.", "values": {"mixing_energy_meV_per_atom": 213.1, "interaction_parameter_eV_per_shared_site": 2.18, "formation_energy_eV_per_atom": 0.12, "net_spin_moment_μB_per_atom": 0.0, "density_g_per_cm3": 6.36, "volume_Å3_per_atom": 10.94, "volume_above_vegards_law_percent": 1.3, "mean_nearest_neighbour_distances_Å": {"Si–C": 1.89, "Ir–C": 2.01}}, "structure": {"cell": {"a": 4.44}, "sites": [[{"Si": 0.733, "Ir": 0.267}, "4a", 0, 0, 0], ["C", "4c", 0.25, 0.25, 0.25]], "relaxed_in": "r²SCAN", "starting_structure": "one between the relaxed SiC and IrC, both begun in the structure of SiC, which is a measured one from the Crystallography Open Database"}, "ground_state": {"method": "r²SCAN", "program": "dft", "energy_above_hull_meV_per_atom": 455}, "notes_on_the_results": {"notes": ["The cell has no gap in r²SCAN, so HSE06 wasn't run.", "Among measured and predicted phases the hull is of SiC (P6_3mc), Ir4Si5 (P2_1/m) and C, and lies 242 meV per atom below the end members in this structure, from which the mixing energy is taken.", "The mixing energy takes the end members on the cell's own k-points, and would be 213.0 meV per atom with them on their usual meshes. In our tests on small cells of metals, the k-points left errors of up to 4 meV per atom in the mixing energy.", "Neither end member was found to have moments, and the cell was started with parallel spins on Ir. Another cell, which was started without spin, gave a mixing energy of 213.1 meV per atom, at x = 0.267. No other start was tried, so a lower state may exist.", "The cell ended with next to no moment.", "The structure is the supercell's average, in SiC's symmetry, and the atoms lie up to 0.20 Å from its sites. A learned potential took the relaxation's first steps, and DFT finished it.", "The formation energy is relative to fcc Ir, diamond Si and graphite."]}, "run_times": {"this_property": ["r²SCAN single point, 2 runs (2 atoms): 6 s (12×12×12 k-mesh) and 9 s (432 k-points, spin-polarised) on 4 vCPUs (Intel Xeon).", "r²SCAN relaxation (2 atoms, 432 k-points, 4 steps): 5 s on 4 vCPUs (Intel Xeon).", "r²SCAN single point with band energies, 4 runs (2 atoms, 432 k-points): from 3 s (bands at 4 k-points) to 6 s (bands at 23 k-points) on 4 vCPUs (Intel Xeon), summing to 19 s.", "The learned potential PET-MAD, first guess at the structure, which DFT may not use (2 atoms): 11 s on 4 vCPUs (AMD EPYC).", "r²SCAN single point, 7 runs (2 atoms): from 4 s (13×13×13 k-mesh, spin-polarised, light settings) to 24 s (4,500 k-points) on 4 vCPUs, summing to 75 s.", "r²SCAN single point, 2 runs (60 atoms, 150 k-points): 2.3 to 2.9 min each on 16 vCPUs (Intel Xeon).", "r²SCAN relaxation, 4 runs (2 atoms): from 4 s (11×11×11 k-mesh, 2 steps) to 18 s (20×20×20 k-mesh, 5 steps) on 4 vCPUs, summing to 37 s.", "r²SCAN relaxation, 3 runs (60 atoms, 64 k-points): from 3.1 min (7 steps) to 8.6 min (spin-polarised, 6 steps) on 16 vCPUs (Intel Xeon), summing to 17 min.", "r²SCAN single point with band energies (2 atoms, 12×12×12 k-mesh, bands at 256 k-points): 8 s on 4 vCPUs (Intel Xeon).", "The learned potential PET-OMat, relaxations of the shaken end members, with the choice of their supercell (60 atoms): 36 s on 4 vCPUs (AMD EPYC).", "icet and the learned potential PET-OMat, search for a special quasirandom structure, and its relaxation to start DFT from (60 atoms): 44 s on 4 vCPUs (AMD EPYC).", "Together these used 6.2 vCPU-hours.", "Its runs, timed or not, include those on its pure end members."]}}